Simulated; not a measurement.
{"material": "amorphous SiO₂/largely crystalline HfO₂ with an oxide layer of 75% Lu and 25% Dy", "family": "dipole layers between amorphous silica and largely crystalline hafnia", "design": {"dopant": "Dy", "codopant": "Lu", "share": 75}, "added_cations_1e14_per_cm2": {"Dy": 1.81, "Lu": 5.44}, "method": "Learned potentials made this structure. NEP89 quenched the two films, and PET-MAD relaxed them, and then, with every mass set to 25 u, melted the middle of the stack at 5000 K, held it at 3200 K for 4.5 ps, cooled it to 1400 K in 9 ps and then to 100 K, and relaxed it. r²SCAN in our DFT code at 500 eV (PAW, Γ point, dipole correction) then relaxed it for up to 12 steps, towards 0.12 eV/Å. Atoms tagged 0 stayed where the potentials put them, and those tagged 2 moved as one body. The undoped stacks' and crystalline oxides' values were calculated beforehand in our DFT code, with the same PAW files. A threshold shift is the vacuum step of a blank, which is the same stack with a layer of HfO₂, less this stack's. The learned potential is poor for open 4f shells, so it melted Y in place of Dy, and only the DFT relaxation tells the two apart. There Dy is trivalent, with its 4f electrons held in the core, so their levels are left out of the gap.", "check_against_measurements": "This method missed its check: for six elements, differences between mean shifts were 0.32 V off, where 0.25 was allowed and predicting no change gives 0.44. That supports a large change's direction, and not its size. The other quantities are unchecked. Measured with Dy alone, in other stacks: about −0.25 V from a 1 nm cap, of which an unknown share reached the interface (Van Elshocht et al., Journal of Vacuum Science and Technology B 27, 209, 2009). No measured shift was compared for Lu.", "limits": "There is no silicon channel, gate metal or fixed charge, and the layer was put at the interface by hand. The potentials have no explicit long-range electrostatics. PET-MAD's energies favour large dipoles more than r²SCAN's do, so it probably exaggerates differences between layers. The slab's free faces can set its gap. The melt's height is fixed by an assumed volume for each oxide, which the added thickness mostly repeats.", "note": "This is one small glass. Its step scatters from glass to glass by 0.6 to 1.2 V, depending on the layer, so only the mean of many is a prediction. A state's shares are as our DFT code divides it among the atoms, and another division would give other shares.", "caution": "Some of these results are doubtful; see the notes after them.", "zero_of_the_shifts": "The blank only adds HfO₂ to HfO₂, which should shift nothing, yet its vacuum step lies 0.26 ± 0.05 V from that of the stack with no layer, for an unknown cause. So the zero of these shifts is unsure by about that much, and those from the blank were mostly more negative than the measured ones.", "threshold_shift_of_all_cells_V": {"mean": -0.384, "standard_error": 0.072, "cells": 127, "mean_from_the_stack_with_no_layer": -0.117}, "r2SCAN": {"vacuum_step_hafnia_less_silica_eV": -1.945, "slab_gap_eV": 3.739, "highest_filled_state_shares": {"O": 0.86, "Si": 0.0, "Hf": 0.02, "Lu": 0.12, "Dy": 0.0}, "lowest_empty_state_shares": {"O": 0.4, "Si": 0.0, "Hf": 0.6, "Lu": 0.0, "Dy": 0.0}, "threshold_shift_V": 1.029, "largest_force_left_eV_per_angstrom": 0.043, "dopants": {"Dy": {"effective_coordination_number": 5.59, "oxygen_bond_angstrom": 2.281, "share_of_its_oxygens_on_Si": 0.36, "share_of_its_oxygens_on_Hf": 0.64}, "Lu": {"effective_coordination_number": 4.83, "oxygen_bond_angstrom": 2.176, "share_of_its_oxygens_on_Si": 0.29, "share_of_its_oxygens_on_Hf": 0.57}}, "Si_O_Si_bridges": 44, "oxygens_on_one_Si": 8, "O_O_bonds": 0}, "structure_from_the_learned_potentials": {"cell_angstrom": [10.5, 10.5, 30.0], "elements": "O O O O O O O O O O Si O O Si O Si O Si Si Si O O Si O Si Si O O O O O O O O O Si Si Si Si O O O O Si Si Si Si O O O O O O Si O Si Si Si O Si Si O O O Si O O O O O O O O O Hf O O Hf O O O O Hf Hf O Hf Hf O O O O O O O Hf Hf Hf O O O Hf O O O O Hf O O O O O Hf Hf O O O O Hf O O O Hf Hf O O Hf Hf O O O Hf O Hf O O Hf Hf O Hf O Hf O O O Lu Lu O O O O O Lu O O O Lu O O Lu O Lu Dy Dy O", "tags": "11111101011001100110110011000111111010000000110010101101010001010100000021221212222211112112111112211221111222121222221121212211222221111121221111111111111111111111", "positions_angstrom": [[3.346, 5.552, 13.519], [5.626, 6.868, 13.207], [10.335, 2.613, 11.641], [1.129, 0.607, 10.62], [1.49, 7.195, 14.679], [2.4, 2.774, 11.811], [4.453, 9.65, 7.212], [10.0, 4.146, 14.011], [8.537, 1.467, 6.764], [8.614, 7.263, 10.873], [4.716, 5.642, 12.592], [7.376, 3.233, 5.451], [0.946, 4.693, 7.453], [6.627, 3.293, 13.428], [5.573, 0.423, 11.158], [6.876, 3.673, 9.374], [5.668, 2.308, 6.976], [5.173, 0.626, 12.738], [1.251, 2.262, 10.852], [7.638, 4.477, 6.492], [7.457, 4.837, 10.34], [7.002, 2.115, 9.832], [7.037, 1.801, 6.236], [3.736, 7.984, 9.271], [9.562, 3.757, 12.508], [10.358, 10.289, 10.009], [4.227, 7.091, 6.865], [0.634, 2.072, 7.044], [2.06, 8.692, 7.346], [7.659, 8.597, 12.843], [5.429, 4.189, 12.678], [4.331, 6.024, 11.064], [6.302, 0.664, 16.898], [9.744, 5.091, 11.572], [2.334, 4.863, 15.754], [10.15, 5.696, 7.476], [9.002, 8.418, 11.942], [1.544, 3.213, 7.782], [5.978, 0.838, 9.623], [6.539, 0.26, 5.859], [0.088, 8.867, 9.178], [5.784, 6.479, 8.841], [7.687, 3.846, 7.99], [4.573, 2.698, 8.102], [6.095, 8.307, 12.562], [4.905, 7.147, 10.036], [0.469, 8.68, 7.596], [9.09, 5.178, 6.351], [5.766, 8.166, 10.971], [5.279, 3.87, 9.016], [5.36, 9.566, 13.288], [10.352, 9.984, 6.82], [6.237, 1.686, 13.449], [0.027, 7.937, 14.554], [9.738, 0.863, 8.951], [2.719, 6.198, 14.936], [5.798, 6.813, 7.234], [8.835, 5.727, 10.419], [4.536, 1.378, 9.058], [9.944, 0.983, 7.35], [3.575, 8.362, 7.682], [7.979, 3.359, 12.549], [6.461, 5.6, 6.405], [6.874, 3.96, 14.869], [6.073, 9.755, 7.075], [3.824, 1.102, 13.478], [9.519, 5.755, 8.97], [6.605, 8.215, 6.923], [3.15, 3.108, 7.441], [6.627, 10.364, 8.491], [1.504, 2.949, 9.37], [10.481, 7.232, 7.079], [4.754, 1.212, 22.732], [6.682, 8.359, 16.98], [1.252, 7.933, 24.122], [1.249, 9.187, 22.538], [9.873, 0.703, 17.224], [6.5, 5.349, 23.021], [6.792, 5.55, 16.905], [1.254, 6.462, 22.734], [6.5, 3.974, 24.492], [8.248, 9.189, 22.539], [10.001, 5.35, 23.021], [4.753, 2.682, 24.123], [4.724, 7.37, 18.675], [1.186, 3.624, 20.458], [9.864, 1.113, 19.191], [10.118, 5.097, 20.789], [8.251, 6.465, 22.731], [8.247, 10.136, 18.902], [2.919, 2.574, 20.625], [1.255, 3.936, 22.542], [6.43, 4.591, 20.866], [6.441, 10.316, 20.831], [3.018, 6.297, 19.236], [1.334, 8.908, 20.35], [3.036, 1.105, 19.211], [3.003, 1.534, 24.549], [3.001, 3.975, 24.5], [1.463, 4.909, 18.878], [8.316, 3.889, 20.416], [9.997, 1.535, 24.549], [3.003, 6.786, 24.549], [5.076, 2.099, 19.441], [4.325, 3.174, 15.214], [6.927, 6.864, 18.342], [3.046, 5.125, 20.904], [6.501, 9.226, 24.497], [8.252, 1.217, 22.723], [4.752, 6.464, 22.73], [3.048, 10.282, 20.9], [9.999, 0.099, 23.022], [4.632, 3.794, 20.373], [6.5, 6.783, 24.548], [10.001, 6.785, 24.547], [4.758, 9.188, 22.536], [4.749, 3.937, 22.54], [3.001, 0.1, 23.021], [3.077, 7.78, 20.649], [9.953, 2.592, 20.699], [1.25, 1.212, 22.738], [4.84, 8.873, 20.426], [4.753, 7.933, 24.121], [10.039, 10.32, 20.826], [3.002, 9.226, 24.49], [8.251, 2.683, 24.118], [6.484, 0.809, 18.844], [10.031, 4.877, 17.231], [8.252, 3.941, 22.536], [6.506, 1.532, 24.546], [8.251, 7.934, 24.122], [10.0, 3.977, 24.493], [6.504, 0.097, 23.021], [4.297, 4.731, 18.561], [1.06, 2.301, 18.82], [10.174, 6.177, 18.913], [8.409, 8.866, 20.468], [1.399, 7.455, 18.736], [1.251, 2.685, 24.126], [3.146, 1.73, 17.346], [3.002, 5.347, 23.026], [9.996, 9.226, 24.494], [6.69, 7.787, 20.269], [7.962, 2.253, 19.206], [1.234, 3.534, 16.956], [4.933, 4.747, 16.383], [9.34, 9.808, 11.18], [10.079, 7.761, 20.527], [9.277, 7.218, 15.3], [1.403, 2.123, 15.324], [3.324, 9.935, 15.979], [2.669, 3.005, 13.85], [8.854, 7.692, 18.247], [4.623, 10.054, 18.793], [3.978, 6.768, 15.822], [1.382, 0.289, 16.346], [1.412, 10.269, 18.836], [8.235, 5.444, 19.188], [4.563, 1.188, 15.731], [10.216, 8.072, 12.958], [4.602, 8.611, 16.876], [8.672, 5.118, 15.541], [8.667, 9.332, 16.716], [0.083, 9.355, 15.349]]}, "structure_after_r2SCAN": {"cell_angstrom": [10.5, 10.5, 30.0], "elements": "O O O O O O O O O O Si O O Si O Si O Si Si Si O O Si O Si Si O O O O O O O O O Si Si Si Si O O O O Si Si Si Si O O O O O O Si O Si Si Si O Si Si O O O Si O O O O O O O O O Hf O O Hf O O O O Hf Hf O Hf Hf O O O O O O O Hf Hf Hf O O O Hf O O O O Hf O O O O O Hf Hf O O O O Hf O O O Hf Hf O O Hf Hf O O O Hf O Hf O O Hf Hf O Hf O Hf O O O Lu Lu O O O O O Lu O O O Lu O O Lu O Lu Dy Dy O", "tags": "11111101011001100110110011000111111010000000110010101101010001010100000021221212222211112112111112211221111222121222221121212211222221111121221111111111111111111111", "positions_angstrom": [[3.57, 5.211, 13.461], [5.781, 6.624, 13.132], [10.42, 2.454, 11.517], [1.226, 0.51, 10.513], [1.594, 6.692, 14.491], [2.513, 2.597, 11.75], [4.453, 9.65, 7.212], [10.067, 3.785, 13.915], [8.537, 1.467, 6.764], [8.667, 7.202, 10.832], [4.838, 5.435, 12.457], [7.376, 3.233, 5.451], [0.946, 4.693, 7.453], [6.68, 3.083, 13.167], [5.61, 0.21, 11.06], [6.876, 3.673, 9.374], [5.668, 2.308, 6.976], [5.272, 0.368, 12.622], [1.352, 2.146, 10.782], [7.638, 4.477, 6.492], [7.462, 4.822, 10.35], [6.979, 2.118, 9.863], [7.037, 1.801, 6.236], [3.736, 7.984, 9.271], [9.631, 3.55, 12.389], [10.375, 10.274, 9.996], [4.227, 7.091, 6.865], [0.634, 2.072, 7.044], [2.06, 8.692, 7.346], [7.82, 8.393, 12.868], [5.538, 3.971, 12.36], [4.323, 5.975, 11.023], [6.595, -0.146, 16.654], [9.763, 4.959, 11.555], [2.296, 4.27, 15.416], [10.15, 5.696, 7.476], [9.133, 8.311, 11.9], [1.544, 3.213, 7.782], [5.978, 0.838, 9.623], [6.539, 0.26, 5.859], [0.088, 8.867, 9.178], [5.784, 6.479, 8.841], [7.687, 3.846, 7.99], [4.573, 2.698, 8.102], [6.26, 8.089, 12.545], [4.901, 7.126, 10.027], [0.469, 8.68, 7.596], [9.09, 5.178, 6.351], [5.846, 8.051, 10.977], [5.279, 3.87, 9.016], [5.571, 9.372, 13.282], [10.352, 9.984, 6.82], [6.3, 1.484, 13.273], [0.183, 7.502, 14.359], [9.738, 0.863, 8.951], [2.786, 5.685, 14.836], [5.798, 6.813, 7.234], [8.866, 5.66, 10.42], [4.536, 1.378, 9.058], [9.944, 0.983, 7.35], [3.575, 8.362, 7.682], [8.068, 3.105, 12.37], [6.461, 5.6, 6.405], [6.851, 3.825, 14.583], [6.073, 9.755, 7.075], [3.891, 0.718, 13.335], [9.519, 5.755, 8.97], [6.605, 8.215, 6.923], [3.15, 3.108, 7.441], [6.627, 10.364, 8.491], [1.504, 2.949, 9.37], [10.481, 7.232, 7.079], [5.054, 0.465, 22.46], [6.927, 7.553, 16.678], [1.551, 7.186, 23.85], [1.549, 8.44, 22.266], [10.086, 0.179, 16.996], [6.8, 4.602, 22.749], [7.055, 4.724, 16.93], [1.554, 5.715, 22.462], [6.8, 3.227, 24.22], [8.548, 8.442, 22.267], [10.301, 4.603, 22.75], [5.053, 1.935, 23.851], [5.029, 6.709, 18.482], [1.482, 2.964, 20.165], [10.144, 0.46, 18.948], [10.437, 4.404, 20.546], [8.551, 5.718, 22.459], [8.523, 9.504, 18.654], [3.201, 1.896, 20.364], [1.554, 3.189, 22.27], [6.707, 3.886, 20.604], [6.714, 9.645, 20.556], [3.282, 5.636, 18.953], [1.62, 8.234, 20.088], [3.332, 0.422, 18.974], [3.303, 0.787, 24.277], [3.301, 3.228, 24.228], [1.699, 4.28, 18.573], [8.601, 3.218, 20.159], [10.296, 0.788, 24.277], [3.303, 6.038, 24.277], [5.35, 1.43, 19.169], [4.482, 2.594, 15.182], [7.169, 6.197, 18.18], [3.305, 4.438, 20.619], [6.8, 8.478, 24.225], [8.552, 0.47, 22.451], [5.051, 5.717, 22.458], [3.338, 9.573, 20.636], [10.299, -0.648, 22.75], [4.904, 3.119, 20.09], [6.8, 6.036, 24.276], [10.301, 6.038, 24.276], [5.057, 8.441, 22.265], [5.048, 3.19, 22.268], [3.301, -0.648, 22.75], [3.35, 7.078, 20.395], [10.249, 1.918, 20.435], [1.55, 0.465, 22.466], [5.119, 8.16, 20.178], [5.053, 7.186, 23.849], [10.324, 9.614, 20.566], [3.301, 8.479, 24.218], [8.551, 1.936, 23.846], [6.762, 0.141, 18.624], [10.131, 4.385, 17.016], [8.551, 3.194, 22.264], [6.806, 0.785, 24.274], [8.55, 7.187, 23.851], [10.3, 3.23, 24.221], [6.803, -0.65, 22.749], [4.544, 4.075, 18.318], [1.334, 1.676, 18.525], [10.431, 5.579, 18.717], [8.72, 8.172, 20.173], [1.668, 6.832, 18.487], [1.551, 1.938, 23.854], [3.452, 0.93, 17.115], [3.302, 4.6, 22.754], [10.296, 8.48, 24.222], [6.97, 7.119, 20.09], [8.216, 1.605, 18.957], [1.214, 2.993, 16.709], [5.176, 4.232, 16.144], [9.42, 9.759, 11.222], [10.384, 7.069, 20.324], [9.39, 6.799, 15.048], [1.548, 1.549, 15.175], [3.581, 9.28, 15.676], [2.798, 2.558, 13.806], [9.075, 7.112, 18.093], [4.904, 9.366, 18.553], [3.951, 6.161, 15.896], [1.648, -0.287, 16.192], [1.66, 9.632, 18.593], [8.526, 4.882, 19.096], [4.815, 0.55, 15.503], [10.401, 7.837, 12.791], [4.873, 8.036, 16.687], [8.757, 4.748, 15.368], [8.803, 8.789, 16.47], [0.277, 8.848, 15.239]]}, "notes_on_the_results": {"known_limit": "Where our DFT code holds a lanthanide's 4f shell in the core, it uses pslibrary's PAW files with an added f projector. That projector was set by agreement with VASP, so a repeat in VASP isn't wholly independent. "}, "run_times": ["melt and quench of 2 cells with the learned potential PET-MAD, 64 runs (164 atoms): 2,667 to 5,602 s each on 4 vCPUs (AMD EPYC, Intel Xeon).", "r²SCAN relaxation in our DFT code, 127 runs (164 atoms): 112 to 2,844 s each on 16 vCPUs (AMD EPYC, Intel Xeon).", "HSE06 single point in our DFT code, 4 runs (164 atoms): 563 to 2,771 s each on 16 vCPUs (AMD EPYC, Intel Xeon)."]}